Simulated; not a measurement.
{"formula": "AuSn", "space_group": "P2_1/m", "property": "electric field gradients and quadrupole couplings", "method": {"name": "r²SCAN", "program": "dft", "known_error": "These runs use's own PAW data, which differ from the ground state's."}, "notes": ["The gradients are for atoms at rest. Vzz is the tensor's principal value of largest size. A coupling is the size of eQVzz/h, for the isotope's tabulated quadrupole moment Q (Stone, IAEA, INDC(NDS)-0833, 2021).", "Spin–orbit coupling is left out, which can move the gradients at and beside Au and Sn. In our tests it moved some heavy elements' by next to nothing, and Bi's in Bi₂Se₃ by over half."], "caution": "Some of these results are doubtful; see the notes after them.", "structure": {"cell": {"a": 4.292, "b": 3.77, "c": 5.617, "beta": 103.13}, "sites": [["Au", "2e", 0.1748, 0.25, 0.2002], ["Sn", "2e", 0.3073, 0.25, 0.7134]], "relaxed_in": "r²SCAN", "starting_structure": "a calculated one from the Alexandria database"}, "values": {"sites": {"Au": {"Vzz_1e21_V_per_m2": 7.06, "asymmetry": 0.69, "Vzz_axis": "along b", "isotope": "197Au", "quadrupole_coupling_size_MHz": 93.4, "highest_NQR_line_MHz": 50.2}, "Sn": {"Vzz_1e21_V_per_m2": -5.57, "asymmetry": 0.6}}}, "ground_state": {"method": "r²SCAN", "program": "dft", "energy_above_hull_meV_per_atom": 34, "magnetic_order": "none"}, "notes_on_the_results": {"notes": ["By Löwdin's projections in the DFT code, Au's d orbitals hold 9.63 electrons, and dxy + dx²−y² − (dxz + dyz)/2 − dz² is −0.02, with z along the axis of Vzz. These counts move charge from anions to cations, so they compare only between sites with like neighbours, and to about 0.03 electron. A positive imbalance makes Vzz more positive, but uneven p orbitals, which aren't counted, often outweigh it.", "The gradient at Au is less sure than the known error says. Those of linear gold(I) were 11 to 38% too small, and those of square-planar gold(III) up to 1.9 mm/s off, most of all where the measured one is near zero.", "At Sn, a coarser mesh of k-points may change the gradient by up to a quarter, or by 0.04 × 10²¹ V/m² where it is small.", "The remaining notes are on the crystal's structure and ground state.", "The crystal lies 34 meV per atom above another structure of this formula, a measured one (COD 1510301) in space group P6_3/mmc."]}, "run_times": {"this_property": ["r²SCAN single point with electric field gradients (4 atoms, 11,220 k-points): 94 s on 16 vCPUs (Intel Xeon).", "r²SCAN single point with electric field gradients on a coarser k-mesh as a check (4 atoms, 4,480 k-points): 2.4 min on 4 vCPUs (Intel Xeon).", "r²SCAN single point (4 atoms, 2,304 k-points): 13 s on 16 vCPUs (AMD EPYC).", "Together these used 38 vCPU-minutes."]}}